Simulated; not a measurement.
{"molecule": "Ni(CO)3(CNMe)", "what": "How tricarbonyl(methyl isocyanide)nickel ionises, takes up an electron and breaks into ions, in the gas", "formula": "C5H3NNiO3", "ligands": {"CO": "carbonyl", "CNMe": "methyl isocyanide"}, "about": "Each species is calculated as one molecule in vacuum, in its lowest form found. Molecules are chosen to fill series, and some have never been made.", "series": ["The ions of M(CO)3(CNMe), in the gas", "The ions of Ni(CO)3L (L neutral), in the gas", "The ions of Ni(CO)ₙ(CNMe), in the gas", "Ions by the loss of CO from M(CO)3(CNMe), in the gas", "Ions by the loss of CO from Ni(CO)3L (L neutral), in the gas", "Ions by the loss of CO from Ni(CO)ₙ(CNMe), in the gas", "Ions by the loss of CNMe from M(CO)3(CNMe), in the gas", "Ions by the loss of L from Ni(CO)3L (L neutral), in the gas", "Ions by the loss of CNMe from Ni(CO)ₙ(CNMe), in the gas"], "method": {"program": "PySCF 2.15.1, with density fitting. Our own code converges most of its orbitals, by direct minimisation, moves the atoms, and does some of its sums in a faster order.", "structures": "Relaxed in ωB97X-D3(BJ) and def2-TZVP (def2-SVP on C and H past 12 atoms), with core potentials beyond Kr, and with diffuse s and p functions for an anion. Differences of its forces gave the harmonic vibrations. Hirshfeld's charges and spins rest on spherical, spin-restricted Hartree–Fock atoms in their ground configurations, with fractional fillings.", "search": "A neutral's shapes, conformers and spins were searched with the learned potential OrbMol-v2, and then with DFT. Each ion was relaxed in its likely spins, first in def2-SVP, from the neutral's structure, from forms that the potential proposed and, with up to 8 atoms, from stretched and bent ones. It's the lowest form that any start reached, even if its bonds changed. Other isomers weren't searched for, and may lie lower. A second search for Ni(CO)3(CNMe)⁻ started with a neutral ligand pulled off.", "energies": "Differences of single points on those structures, with all electrons and scalar relativity (X2C), in x2c-TZVPPall with diffuse s, p and d functions (on H, x2c-TZVPall with a diffuse s). Each electronic state is the lowest found in ωB97X-D3(BJ), and the other methods start from it. Open shells are unrestricted, and so is a singlet where that was found to lower it. The main method is ωB97M-V, whose VV10 term is added after convergence, and B2GP-PLYP is a double hybrid. Each species has the spin that is lowest in ωB97M-V, unless all three other functionals put another lower. PBE0, and r²SCAN more so, tend to spread a hole or an extra electron too widely, which makes such ions too stable. An anion counts only if it holds its electron, in ωB97M-V and at its own structure, since the energy of one that doesn't depends on the basis.", "shared_terms": "Every method's value includes the same spin–orbit shift, from two-component X2C with Boettger's screening, in a split-valence basis, with 30% exact and 70% non-collinear Slater exchange, whose spin part is scaled where a transition metal's spin would otherwise change. In tests that scaling itself lowered a state by up to 0.14 eV (2% of an ionisation energy), and which states had it isn't recorded. The shift can also miss much of a degenerate level's lowering, which matters most in small radicals of heavy metals. Adiabatic values and thresholds are for 0 K, with the same unscaled zero-point energies. Vertical ones have none. An affinity is positive where the anion lies below the neutral.", "neutrals_whose_search_was_refined_in_PBE0-D3(BJ)_in_dft": ["Ni(CO)3(CNMe)", "Ni(CO)2(CNMe)", "CO", "Ni(CO)3", "CNMe"]}, "checks_against_measurements": ["On 24 measured vertical ionisation energies of transition metals' compounds (d⁰ and d¹⁰ halides and oxides, metallocenes and two carbonyls), ωB97M-V is off by a mean of 0.22 eV (2.3%), which passes the limit of 5% that was set beforehand, as do its trends. It had no case like this one, so this counts as unchecked.", "On 23 measured adiabatic ionisation energies of transition metals' compounds (small oxides, carbonyls, Cp compounds and three monofluorides), ωB97M-V is off by a mean of 0.22 eV (2.9%), which passes the limit of 5% that was set beforehand, as do its trends. It had no case like this one, so this counts as unchecked.", "On 36 measured adiabatic electron affinities of transition metals' compounds (mostly oxides and carbonyls, with only two halides), ωB97M-V is off by a mean of 0.20 eV (9.8%), which passes the limit of 12% that was set beforehand, as do its trends. It had no case like this one, so this counts as unchecked.", "On 14 measured vertical detachment energies (two thirds of them of metal halides' closed-shell anions), ωB97M-V is off by a mean of 0.13 eV (2.7%), but that is too few to judge. It gave no value for 1 more. Its mean signed error is -2.0%, and its largest is 0.22 eV. Its differences between related molecules are 17% off, and 5 of the 5 that are clearly not zero have the right sign. The other methods' mean errors are PBE0-D3(BJ) 11.1% on 14, r²SCAN-D4 15.0% on 14, B2GP-PLYP-D3(BJ) 5.4% on 14, CCSD(T) 1.2% on 14.", "On 16 measured thresholds of dissociative ionisation (of halomethanes, three hydrides and three carbonyls), ωB97M-V is off by a mean of 0.25 eV (2.1%), which passes the limit of 3% that was set beforehand, as do its trends. It had no case like this one, so this counts as unchecked.", "Vertical affinities and the other thresholds have no check of their own."], "check_of_the_search": "120 of these molecules, of up to 25 atoms, were drawn at random and calculated again from other starts, with twice the search. Of 63 main-group ones, 59 kept their ionisation energies and adiabatic affinity within 0.05 eV (about 0.5% of an ionisation energy), and in 1 a value changed by over 0.2 eV or only one search found the ion. Of 57 with a transition metal, 54 kept their ionisation energies and adiabatic affinity within 0.05 eV (about 0.5% of an ionisation energy), and in none a value changed by over 0.2 eV or only one search found the ion.", "check_in_a_second_code": "Psi4 1.11 repeated ωB97M-V's single points for 56 small molecules drawn at random, from its own first guess and with no search for the electronic state. Of 99 adiabatic ionisation energies and affinities, 88 agree within 0.02 eV (about 0.2% of an ionisation energy, or 1% of an affinity), and 9 differ by over 0.1 eV. In 8 of those Psi4's total energies are the higher, as they would be if it stopped in a higher state. The median difference is 0.3 meV. ", "doubts": ["Some of these results are doubtful; see the notes after them."], "ionisation": {"vertical_ionisation_energy": {"eV": {"ωB97M-V": 7.43, "PBE0-D3(BJ)": 7.59, "r²SCAN-D4": 8.09, "B2GP-PLYP-D3(BJ)": 9.64}, "agreement": "They agree on its sign, and span 2.21 eV (30% of ωB97M-V's).", "of_which_eV": {"spin–orbit": -0.02}}, "adiabatic_ionisation_energy": {"eV": {"ωB97M-V": 6.82, "PBE0-D3(BJ)": 7.13, "r²SCAN-D4": 7.91, "B2GP-PLYP-D3(BJ)": 9.35}, "agreement": "They agree on its sign, and span 2.53 eV (37% of ωB97M-V's).", "of_which_eV": {"zero-point": -0.03, "spin–orbit": 0.0}}, "the_ion's_relaxation_from_the_neutral's_structure_in_ωB97M-V_eV": -0.6, "the_orbital_that_is_emptied_in_ωB97M-V": {"percent_on": {"Ni 3d": 71, "C 2p": 12, "C 2s": 6, "O 2p": 6}, "rms_radius_Å": 1.3, "without_that_electron_it_is_a": "doublet"}}, "attachment": {"adiabatic_electron_affinity": {"the_ion_is": "loosely held pieces", "eV": {"ωB97M-V": 0.2, "PBE0-D3(BJ)": 0.37, "r²SCAN-D4": 0.4, "B2GP-PLYP-D3(BJ)": -0.55}, "agreement": "They disagree on its sign, and span 0.95 eV (475% of ωB97M-V's).", "of_which_eV": {"zero-point": 0.08, "spin–orbit": 0.0}}, "anion's_vertical_detachment_energy": {"the_ion_is": "loosely held pieces", "eV": {"ωB97M-V": 1.44, "PBE0-D3(BJ)": 1.72, "r²SCAN-D4": 1.91, "B2GP-PLYP-D3(BJ)": 1.37}, "agreement": "They agree on its sign, and span 0.54 eV (37% of ωB97M-V's).", "of_which_eV": {"spin–orbit": 0.0}}, "the_extra_electron's_orbital_in_the_relaxed_anion_in_ωB97M-V": {"percent_on": {"C 2p": 64, "O 2p": 24, "beyond the free atoms' filled and partly filled shells": 12}, "rms_radius_Å": 2.3, "without_that_electron_it_is_a": "singlet"}, "notes": ["At the neutral's structure, Ni(CO)3(CNMe)⁻ isn't bound in these calculations, so no vertical affinity is given.", "Ni(CO)3(CNMe)⁻ has 1 stretched or broken Ni–C bond (6.05 Å). Without the long bond, its pieces are C3NiO3 (Hirshfeld charge -0.93) and C2H3N (Hirshfeld charge -0.07).", "A spectrum is unlikely to show the adiabatic value, since that form is so unlike the neutral, and a barrier may lie between them.", "In the search's def2-SVP, the lowest form with the neutral's bonds is a doublet 0.1 eV higher, which may not be a minimum.", "With its dipole of 5.6 D in ωB97M-V, the neutral may hold an electron very weakly at its own structure, farther out than these bases reach."]}, "breaking": {"a_threshold_is": "The least energy that an electron has to bring, for two parts at rest in their lowest forms. An ion can appear later than that, since no barrier or rate of breaking is calculated, and attachment happens only at the molecule's resonances, which aren't calculated either. A negative threshold means that the step gives out energy. To break a bond into neutrals or an ion pair, an electron usually has to excite the molecule first, which can take several eV more than the energy given. Only the breaks that are listed were calculated, and another, such as one within a ligand or the loss of H2 or HX, may need less.", "breaks": [{"parts": [{"species": "Ni(CO)2(CNMe)", "name": "dicarbonyl(methyl isocyanide)nickel", "spins": {"Ni(CO)2(CNMe)": "singlet", "Ni(CO)2(CNMe)⁺": "doublet", "Ni(CO)2(CNMe)⁻": "doublet"}, "in_ωB97M-V_eV": {"adiabatic ionisation energy": 6.52, "adiabatic electron affinity": 0.4}}, {"species": "CO", "name": "carbon monoxide", "spins": {"CO": "singlet", "CO⁺": "doublet"}, "in_ωB97M-V_eV": {"adiabatic ionisation energy": 14.21}, "notes": ["No form of CO⁻ was found that holds its electron and lies less than 1 eV above CO, in ωB97X-D3(BJ) and without zero-point energy."]}], "thresholds": [{"bond dissociation energy at 0 K": "Ni(CO)3(CNMe) → Ni(CO)2(CNMe) + CO", "eV": {"ωB97M-V": 0.95, "PBE0-D3(BJ)": 1.12, "r²SCAN-D4": 1.38, "B2GP-PLYP-D3(BJ)": 1.66}, "agreement": "They agree on its sign, and span 0.71 eV (75% of ωB97M-V's).", "of_which_eV": {"zero-point": -0.09, "spin–orbit": 0.0}}, {"dissociative ionisation": "e⁻ + Ni(CO)3(CNMe) → Ni(CO)2(CNMe)⁺ + CO + 2 e⁻", "eV": {"ωB97M-V": 7.47, "PBE0-D3(BJ)": 7.89, "r²SCAN-D4": 8.9, "B2GP-PLYP-D3(BJ)": 10.17}, "agreement": "They agree on its sign, and span 2.70 eV (36% of ωB97M-V's).", "of_which_eV": {"zero-point": -0.09, "spin–orbit": 0.0}, "dissociation_energy_of_Ni(CO)3(CNMe)⁺_into_these_in_ωB97M-V_eV": 0.65}, {"dissociative ionisation": "e⁻ + Ni(CO)3(CNMe) → Ni(CO)2(CNMe) + CO⁺ + 2 e⁻", "eV": {"ωB97M-V": 15.16, "PBE0-D3(BJ)": 15.09, "r²SCAN-D4": 15.21, "B2GP-PLYP-D3(BJ)": 15.68}, "agreement": "They agree on its sign, and span 0.59 eV (4% of ωB97M-V's).", "of_which_eV": {"zero-point": -0.08, "spin–orbit": 0.0}, "dissociation_energy_of_Ni(CO)3(CNMe)⁺_into_these_in_ωB97M-V_eV": 8.34}, {"dissociative attachment": "e⁻ + Ni(CO)3(CNMe) → Ni(CO)2(CNMe)⁻ + CO", "eV": {"ωB97M-V": 0.55, "PBE0-D3(BJ)": 0.43, "r²SCAN-D4": 0.41, "B2GP-PLYP-D3(BJ)": 1.14}, "agreement": "They agree on its sign, and span 0.73 eV (133% of ωB97M-V's).", "of_which_eV": {"zero-point": -0.12, "spin–orbit": 0.0}, "dissociation_energy_of_Ni(CO)3(CNMe)⁻_into_these_in_ωB97M-V_eV": 0.75}, {"ion pair": "e⁻ + Ni(CO)3(CNMe) → Ni(CO)2(CNMe)⁻ + CO⁺ + e⁻", "eV": {"ωB97M-V": 14.77, "PBE0-D3(BJ)": 14.41, "r²SCAN-D4": 14.24, "B2GP-PLYP-D3(BJ)": 15.16}, "agreement": "They agree on its sign, and span 0.92 eV (6% of ωB97M-V's).", "of_which_eV": {"zero-point": -0.12, "spin–orbit": 0.0}}]}, {"parts": [{"species": "Ni(CO)3", "name": "tricarbonylnickel", "spins": {"Ni(CO)3": "singlet", "Ni(CO)3⁺": "doublet", "Ni(CO)3⁻": "doublet"}, "in_ωB97M-V_eV": {"adiabatic ionisation energy": 7.57, "adiabatic electron affinity": 0.89}}, {"species": "CNMe", "name": "methyl isocyanide", "spins": {"CNMe": "singlet", "CNMe⁺": "doublet", "CNMe⁻": "doublet"}, "in_ωB97M-V_eV": {"adiabatic ionisation energy": 11.43, "adiabatic electron affinity, to CNMe⁻ (as loosely held pieces)": -0.23}, "notes": ["CNMe⁻ has 1 stretched or broken N–C bond (3.40 Å). Without the long bond, its pieces are CN (Hirshfeld charge -0.92) and CH3 (Hirshfeld charge -0.08).", "In the search's def2-SVP, the lowest form with the neutral's bonds is a doublet 0.9 eV higher, which may not be a minimum."]}], "thresholds": [{"bond dissociation energy at 0 K": "Ni(CO)3(CNMe) → Ni(CO)3 + CNMe", "eV": {"ωB97M-V": 1.1, "PBE0-D3(BJ)": 1.27, "r²SCAN-D4": 1.51, "B2GP-PLYP-D3(BJ)": 1.87}, "agreement": "They agree on its sign, and span 0.77 eV (70% of ωB97M-V's).", "of_which_eV": {"zero-point": -0.07, "spin–orbit": 0.0}}, {"dissociative ionisation": "e⁻ + Ni(CO)3(CNMe) → Ni(CO)3⁺ + CNMe + 2 e⁻", "eV": {"ωB97M-V": 8.67, "PBE0-D3(BJ)": 9.12, "r²SCAN-D4": 10.16, "B2GP-PLYP-D3(BJ)": 11.43}, "agreement": "They agree on its sign, and span 2.76 eV (32% of ωB97M-V's).", "of_which_eV": {"zero-point": -0.09, "spin–orbit": 0.0}, "dissociation_energy_of_Ni(CO)3(CNMe)⁺_into_these_in_ωB97M-V_eV": 1.85}, {"dissociative ionisation": "e⁻ + Ni(CO)3(CNMe) → Ni(CO)3 + CNMe⁺ + 2 e⁻", "eV": {"ωB97M-V": 12.53, "PBE0-D3(BJ)": 12.45, "r²SCAN-D4": 12.58, "B2GP-PLYP-D3(BJ)": 13.14}, "agreement": "They agree on its sign, and span 0.69 eV (6% of ωB97M-V's).", "of_which_eV": {"zero-point": -0.07, "spin–orbit": 0.0}, "dissociation_energy_of_Ni(CO)3(CNMe)⁺_into_these_in_ωB97M-V_eV": 5.71}, {"dissociative attachment": "e⁻ + Ni(CO)3(CNMe) → Ni(CO)3⁻ + CNMe", "eV": {"ωB97M-V": 0.21, "PBE0-D3(BJ)": 0.06, "r²SCAN-D4": 0.04, "B2GP-PLYP-D3(BJ)": 0.99}, "agreement": "They leave its sign open, as one is within 0.05 eV of zero, and span 0.95 eV (452% of ωB97M-V's).", "of_which_eV": {"zero-point": -0.08, "spin–orbit": 0.0}, "dissociation_energy_of_Ni(CO)3(CNMe)⁻_into_these_in_ωB97M-V_eV": 0.41}, {"dissociative attachment": "e⁻ + Ni(CO)3(CNMe) → Ni(CO)3 + CNMe⁻ (as loosely held pieces)", "eV": {"ωB97M-V": 1.33, "PBE0-D3(BJ)": 1.58, "r²SCAN-D4": 1.61, "B2GP-PLYP-D3(BJ)": 2.04}, "agreement": "They agree on its sign, and span 0.71 eV (53% of ωB97M-V's).", "of_which_eV": {"zero-point": -0.32, "spin–orbit": 0.0}, "dissociation_energy_of_Ni(CO)3(CNMe)⁻_into_these_in_ωB97M-V_eV": 1.53}, {"ion pair": "e⁻ + Ni(CO)3(CNMe) → Ni(CO)3⁺ + CNMe⁻ (as loosely held pieces) + e⁻", "eV": {"ωB97M-V": 8.9, "PBE0-D3(BJ)": 9.43, "r²SCAN-D4": 10.25, "B2GP-PLYP-D3(BJ)": 11.61}, "agreement": "They agree on its sign, and span 2.71 eV (30% of ωB97M-V's).", "of_which_eV": {"zero-point": -0.35, "spin–orbit": 0.0}}]}], "notes": ["In ωB97M-V the lowest dissociative ionisation here is e⁻ + Ni(CO)3(CNMe) → Ni(CO)2(CNMe)⁺ + CO + 2 e⁻, at 7.47 eV. It's the lowest in the other methods too.", "In ωB97M-V the lowest dissociative attachment here is e⁻ + Ni(CO)3(CNMe) → Ni(CO)3⁻ + CNMe, at 0.21 eV. It's the lowest in the other methods too."]}, "structures": [{"species": "Ni(CO)3(CNMe)", "spin": "singlet", "in_ωB97X-D3(BJ)": {"parts": [{"part": "Ni", "count": 1, "Hirshfeld_charge_e": -0.09}, {"part": "CO", "count": 3, "distances_Å": {"Ni–C": 1.825}, "Hirshfeld_charge_e": -0.02}, {"part": "CNMe", "count": 1, "distances_Å": {"Ni–C": 1.9}, "Hirshfeld_charge_e": 0.16}], "angles_degrees": {"C–Ni–C": [108, 109, 110]}, "zero_point_energy_eV": 1.952, "atoms_Å": "Ni 0.000 0.000 0.000; C -1.675 0.697 0.199; O -2.720 1.136 0.325; C 1.007 0.336 1.484; O 1.635 0.553 2.412; C 0.803 0.690 -1.486; O 1.304 1.126 -2.414; C -0.154 -1.881 -0.217; N -0.251 -3.031 -0.352; C -0.371 -4.437 -0.517; H -1.193 -4.658 -1.213; H 0.566 -4.843 -0.922; H -0.582 -4.907 0.454"}}, {"species": "Ni(CO)3(CNMe)⁺", "spin": "doublet", "⟨S²⟩_in_ωB97M-V": 0.76, "starts_relaxed": {"by the learned potential": 28, "by DFT": 2}, "in_ωB97X-D3(BJ)": {"parts": [{"part": "Ni", "count": 1, "Hirshfeld_charge_e": 0.12, "Hirshfeld_spin": 0.9}, {"part": "CO", "count": 3, "distances_Å": {"Ni–C": 1.97}, "Hirshfeld_charge_e": 0.18, "Hirshfeld_spin": 0.02}, {"part": "CNMe", "count": 1, "distances_Å": {"Ni–C": 1.989}, "Hirshfeld_charge_e": 0.33, "Hirshfeld_spin": 0.04}], "angles_degrees": {"C–Ni–C": [100, 101, 122, 135]}, "zero_point_energy_eV": 1.918, "atoms_Å": "Ni 0.000 0.000 0.000; C -1.854 0.656 0.111; O -2.912 1.034 0.093; C 0.834 0.979 1.498; O 1.323 1.481 2.376; C 1.196 0.508 -1.480; O 1.815 0.805 -2.369; C -0.316 -1.915 -0.434; N -0.477 -3.034 -0.647; C -0.674 -4.427 -0.908; H -1.734 -4.670 -0.754; H -0.384 -4.637 -1.945; H -0.049 -5.008 -0.216"}}, {"species": "Ni(CO)3(CNMe)⁻", "spin": "doublet", "⟨S²⟩_in_ωB97M-V": 0.78, "starts_relaxed": {"by the learned potential": 28, "by DFT": 7}, "in_ωB97X-D3(BJ)": {"parts": [{"part": "Ni", "count": 1, "Hirshfeld_charge_e": -0.19, "Hirshfeld_spin": 0.09}, {"part": "CO", "count": 3, "distances_Å": {"Ni–C": 1.773}, "Hirshfeld_charge_e": -0.25, "Hirshfeld_spin": 0.28}, {"part": "CNMe", "count": 1, "distances_Å": {"Ni–C": 6.054}, "Hirshfeld_charge_e": -0.07, "Hirshfeld_spin": 0.05}], "angles_degrees": {"C–Ni–C": [85, 89, 93, 120]}, "zero_point_energy_eV": 1.876, "atoms_Å": "Ni 0.000 0.000 0.000; C -1.754 -0.217 0.140; O -2.902 -0.383 0.226; C 1.034 -0.181 1.428; O 1.717 -0.328 2.358; C 0.730 0.298 -1.586; O 1.214 0.458 -2.633; C 0.932 -5.847 -1.266; N 0.768 -4.718 -1.039; C 0.566 -3.328 -0.760; H 1.523 -2.793 -0.785; H -0.104 -2.883 -1.505; H 0.118 -3.199 0.234"}}], "notes_on_the_results": {"doubts": ["ωB97M-V lies 0.53 eV outside the other functionals' range for e⁻ + Ni(CO)3(CNMe) → Ni(CO)3⁺ + CNMe⁻ (as loosely held pieces) + e⁻ (and over 0.3 eV for the adiabatic ionisation energy and 2 more thresholds), so the main value is unsure. In smaller compounds of transition metals where it did so, CCSD(T) usually lay towards the others.", "The double hybrid lies 1.55 eV outside the other functionals' range for the vertical ionisation energy (and over 0.6 eV for the adiabatic electron affinity, the adiabatic ionisation energy and 4 thresholds). Either side may be wrong, as where one determinant describes a species badly.", "In the reference determinant of B2GP-PLYP-D3(BJ), Ni(CO)3(CNMe)⁻ is a mixture of spins (⟨S²⟩ is 1.00, against 0.75 for a pure doublet), which makes B2GP-PLYP-D3(BJ) less sure.", "In the reference determinant of B2GP-PLYP-D3(BJ), Ni(CO)3⁻ is a mixture of spins (⟨S²⟩ is 0.99, against 0.75 for a pure doublet), which makes B2GP-PLYP-D3(BJ) less sure."]}, "run_times": ["ωB97X-D3(BJ) relaxations of a neutral species, with its vibrations, and its single points in four functionals and with spin–orbit coupling, and its ions at that structure, its Hartree–Fock orbitals and its dipole in small fields, in PySCF, 3 runs (7 to 13 atoms): 522 to 1,076 s each on 8 vCPUs (AMD EPYC, Intel Xeon).", "search over the ions' shapes, conformers and spins, with the learned potential OrbMol-v2, 4 runs (6 to 13 atoms): 18 to 62 s each on 4 vCPUs (AMD EPYC, Intel Xeon).", "ωB97X-D3(BJ) relaxations of a cation, with its vibrations, and its single points in four functionals and with spin–orbit coupling, in PySCF, 3 runs (7 to 13 atoms): 995 to 1,555 s each on 8 vCPUs (AMD EPYC, Intel Xeon).", "ωB97X-D3(BJ) relaxations of an anion, with its vibrations, and its single points in four functionals and with spin–orbit coupling, in PySCF, 3 runs (7 to 13 atoms): 696 to 1,822 s each on 8 vCPUs (AMD EPYC, Intel Xeon).", "ωB97X-D3(BJ) relaxations of an anion, with its vibrations, and its single points in four functionals and with spin–orbit coupling, in PySCF (13 atoms): 1,364 s on 16 vCPUs (AMD EPYC).", "ωB97X-D3(BJ) relaxations of a neutral species, with its vibrations, and its single points in four functionals and with spin–orbit coupling, and its ions at that structure, its Hartree–Fock orbitals and its dipole in small fields, in PySCF, 2 runs (2 to 6 atoms): 21 to 98 s each on 4 vCPUs (AMD EPYC).", "ωB97X-D3(BJ) relaxations of a cation, with its vibrations, and its single points in four functionals and with spin–orbit coupling, in PySCF, 2 runs (2 to 6 atoms): 26 to 166 s each on 4 vCPUs (AMD EPYC).", "ωB97X-D3(BJ) relaxations of an anion, in PySCF (2 atoms): 14 s on 4 vCPUs (AMD EPYC).", "ωB97X-D3(BJ) relaxations of an anion, with its vibrations, and its single points in four functionals and with spin–orbit coupling, in PySCF (6 atoms): 338 s on 4 vCPUs (AMD EPYC)."]}